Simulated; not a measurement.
{"defect": "one of the stack's own Si–Si bonds", "passivant": "NH", "place": "1.9 Å into the Si from interface 1, Si(001) under SiO₂", "stack": "SiO₂ on Si(001) (model 2)", "series": ["the passivants of one bond (at Si5–Si120, one of the stack's own Si–Si bonds) in a stack of SiO₂ on Si(001) (model 2), by the passivant"], "model": "The clean cell has 257 atoms and is 12.2 × 12.2 Å in the plane. It repeats 18 Å of Si and 12 Å of amorphous SiO₂, with no vacuum. In the plane the Si has r²SCAN's lattice constant (a = 5.444 Å). The film is one small, fully bonded network of about 2.2 g/cm³, which stands in for the glass. The channel's atoms with one, two and three bonds to O number 5, 4 and 3 at interface 1, and 3, 4 and 5 at interface 2. The cell is one of 48 networks that were annealed by switching bonds under a model of springs, with six H atoms on chosen sorts of site. The learned potential PET-MAD relaxed the lowest, and r²SCAN chose among eight for a low energy, a clean gap, a small field in the channel and a usual density. The cell was aged until 47 anneals and pushes with PET-MAD proposed nothing that r²SCAN put 0.01 eV lower. r²SCAN then relaxed its atoms and its period. A real interface has many local structures, and this is only one.", "method": "Plane-wave PAW DFT in our DFT code, with waves that fade out about a cutoff of 510 eV and end at 561, the one k-point (¼, ¼, ¼) and 0.01 eV of Gaussian smearing. The meta-GGA r²SCAN and the screened hybrid HSE06 each relaxed all the atoms, at a fixed lattice. The learned potential PET-MAD, which knows no charge, relaxed 44 starts of the bare defect and 54 with the passivant, and proposed their forms. Rough neutral single points, and then the relaxed states' orbitals, suggested which charges could be stable with the Fermi level between about -1.6 and 2.7 eV on HSE06's scale below. No charge past ±4 was tried, nor past ±2 in a cell that differs from the clean one only by an O atom or an added H. r²SCAN relaxed the likeliest forms, and any that were built by rule, with the charge +2, +1 or 0 when bare and 0, −1 or −2 with the passivant. In each charge that the bare defect or the passivated one held, it also relaxed any new form among the lowest two that another learned potential found from those forms and 32 or more distortions. For the bare and the passivated defect that search had two rounds, whose starts and forms are counted together, repeats included. The second had more and other distortions, and handed up to twice as many forms to r²SCAN. HSE06 relaxed the lowest of them, and further starts. Each charge's lowest state was then solved again with a free spin and a search for lower electronic states. A charge counts only if it stays at the defect, and its periodic images are removed by this study's own solution of Komsa and Pasquarello's model for layered dielectrics. The single points are only of the charges that HSE06 holds. So small a cell can't show a shallow level. A layer's band edges are calculated apart, in the same functional on a k-mesh, and lined up by the potential at its inner atoms. They are the bulk material's, and lack a thin layer's confinement, though a monolayer's are those of the lone sheet. A crystal's have r²SCAN's shift from spin–orbit coupling, which nothing else has, and a glass's lie in the tails of its bands. No energy has vibrations or temperature.", "known_errors": "Against 10 measured activation energies of H₂'s reaction with dangling bonds and of the H's loss, with zero-point terms, HSE06 was 0.35 eV off on average (16% of their size). That missed our marks, but beat predicting no change between like cases. The others' mean misses were: HISS 0.36 eV (17%), r²SCAN 0.39 eV (18%). At the Si and Ge of a channel, its barriers counted from H₂ in the gas were on average 0.33 eV too low (21%), and its energies to free an H atom 0.48 eV too high (18%). Some of the measured barriers count from H₂ dissolved in the oxide, which could move that first error by 0.1 eV (6%) either way. Those are all in Si, SiGe, SiC or SiO₂, and no other material's, passivant's or step's energy was checked. r²SCAN's anharmonic X–H stretches were on average 2.6% from 12 measured ones, some of them on free surfaces. That failed our check, as it did no better between like cases than predicting no change. Against 10 measured levels of dangling bonds at Si and SiC under SiO₂, HSE06 was 0.58 eV off on average (28% of the gap). That failed our check, as it did no better between like cases than predicting no change. On Si its +1/0 levels were on average 0.31 eV too low (28%), and its 0/−1 levels 0.13 eV too high (12%). On SiC those of a C adatom over a second-layer C, which may not be the measured centre, were 2.01 eV too high (62%). Against 46 measured levels of main-group defects in bulk crystals, placed in the middle of such stacks' channels, HSE06 gave a value for 43, and was 0.13 eV off on average (7% of the gap). That missed our marks, but beat predicting no change between like cases. Against 24 measured levels of transition metals placed likewise, HSE06 was 0.18 eV off on average (13% of the gap). That passed our check. Against 9 measured levels in insulators, which are less surely assigned, HSE06 gave a value for 7, and was 0.54 eV off on average (8% of the insulator's calculated gap), mostly too low. That missed our marks, but beat predicting no change between like cases. Against 36 measured valence offsets at insulators, HSE06 was 0.73 eV off on average (36% of their size), mostly too low. That missed our marks, but beat predicting no change between like cases. HSE06's isotropic hyperfine couplings were a median of 22% from 9 measured ones. That missed our marks, but beat predicting no change between like cases. This stack's HSE06 barrier for holes from Si into amorphous SiO₂, as a mean over its interfaces, is 0.73 eV (16%) under the median of 4 laboratories' measurements. This stack's HSE06 barrier for electrons from the valence edge of Si into amorphous SiO₂, as a mean over its interfaces, is 0.51 eV (12%) under the median of 2 laboratories' measurements. A 4×4 k-mesh moved r²SCAN's formation energies of seven defects by up to 0.03 eV (about 1%) in a stack on Si that is 12 Å wide, and a Si vacancy's by 0.18 eV (about 5%) in one of 11 Å. The search for forms had one round unless the method says two, and it can miss a lower one, above all in a glass. After one round, a harder search put some charge over 0.1 eV lower in r²SCAN in 18 of 70 random defects, by 0.55 eV on average (19% of those formation energies) and up to 1.3. After two, a third round did so in 8 of 50 others, by 0.47 eV on average (23% of those formation energies) and up to 1.0. A state with fewer than two unpaired electrons had our DFT code's light search for lower electronic states, and its standard one lowered none of 180 such states. In 139 defects, VASP's r²SCAN levels on the same structures differed by 0.02 eV on average (0.8% of the first layer's HSE06 gap). In 73 cases drawn at random, a wider search from another seed found a passivated form over 0.1 eV lower in r²SCAN for 21, by up to 3.44 eV (74% of its binding energy). In 69 cases, VASP's r²SCAN binding energy on the same structures differed by 0.03 eV on average (0.5%).", "notes": ["In each charge the search preferred forms in which each group stays whole. One with other bonds can be lower.", "Bare: At a level outside the gap of Si, one of the two charges would in time give its carrier to those bands. It stays at the defect here, since this thin cell's gap is wider or its own atoms hold it.", "With the passivant: Other charges were tried only in r²SCAN, which gave none that HSE06 took up. This cell can't show a shallow level."], "conventions": "Edges, levels and orbitals count from each functional's own valence edge of Si, where that layer comes nearest to the bare defect. A built-in field makes that edge vary with depth, which moves any energy that changes the charge. A binding energy is what it takes to remove the passivant, and a reaction energy is negative where passivation gives energy off. An energy at an edge or at mid-gap has the Fermi level there in Si, and each defect in its lowest held charge. Atoms keep their numbers in the clean stack, added ones follow those, and z runs across the layers. Each near atom is at its periodic image nearest the defect, so a bond may cross the cell's edge. An IAO charge is an atom's charge in our DFT code's intrinsic atomic orbitals.", "band_edges_eV": {"HSE06": {"Si": {"valence": 0.0, "conduction": 1.13}, "amorphous SiO₂": {"valence": -3.76, "conduction": 3.71}}, "HISS": {"Si": {"valence": 0.0, "conduction": 1.41}, "amorphous SiO₂": {"valence": -4.24, "conduction": 4.3}}, "TASK": {"Si": {"valence": 0.0, "conduction": 1.0}, "amorphous SiO₂": {"valence": -3.48, "conduction": 5.02}}, "r²SCAN": {"Si": {"valence": 0.0, "conduction": 0.76}, "amorphous SiO₂": {"valence": -3.16, "conduction": 3.2}}, "G₀W₀ from HSE06, in the bulk crystal, on HSE06's scale, with no like correction to the defect's levels": {"known_error": "G₀W₀'s edges aren't shown to be better than the hybrids'. It has no vertex terms or vibrations, its gap of Si is 1.41 eV, or 26% over the 1.12 measured at room temperature, and a start from r²SCAN made seven crystals' gaps 6 to 15% narrower.", "Si": {"valence": -0.55, "conduction": 0.86}}}, "binding_energy_eV": {"against a free NH radical": {"with both in charge 0": {"HSE06": 5.26, "HISS": 5.39, "r²SCAN": 5.38}, "at the valence edge": {"HSE06": 5.26, "HISS": 5.39, "r²SCAN": 5.38}, "at mid-gap": {"HSE06": 5.26, "HISS": 5.39, "r²SCAN": 5.38}, "at the conduction edge": {"HSE06": 5.26, "HISS": 5.39, "r²SCAN": 5.38}}}, "reaction_energy_at_mid-gap_eV": {"exchanging atoms with N₂ molecules and H₂ molecules": {"HSE06": -1.79, "HISS": -2.08, "r²SCAN": -1.92}, "from NH₃, giving off H₂": {"HSE06": -0.68, "HISS": -0.85, "r²SCAN": -0.93}}, "effect on the gap of Si": {"bare, it is neutral across the gap; with the passivant, it is neutral across the gap": ["HSE06", "HISS", "r²SCAN"]}, "lowest_held_charges_as_the_Fermi_level_rises_through_that_gap": {"bare": {"HSE06": ["0"], "HISS": ["0"], "TASK": ["0"], "r²SCAN": ["0"]}, "passivated": {"HSE06": ["0"], "HISS": ["0"], "r²SCAN": ["0"]}}, "charge_transition_levels_eV": {"bare": {"+2/+1, which are never the lowest together in HSE06": {"HSE06": -0.16, "HISS": -0.09, "TASK": -0.33, "r²SCAN": -0.25}, "+2/0": {"HSE06": -0.75, "HISS": -0.71, "TASK": -1.04, "r²SCAN": -0.91}, "+1/0, which are never the lowest together in HSE06": {"HSE06": -1.34, "HISS": -1.33, "TASK": -1.75, "r²SCAN": -1.56}}, "passivated": "No deep level was found."}, "agreement_of_the_functionals": {"spread_of_the_binding_energy_at_mid-gap": "0.13 eV, or 2% of HSE06's binding energy", "all_give_the_reaction_with_the_elements_one_sign": true, "all_give_one_effect_on_the_gap": true}, "bare_at_mid-gap_in_HSE06": [{"charge": "0", "net_spin_moment_mu_B": 0, "atoms": [{"atom": "Si5", "bonds_angstrom": {"O226": 1.615, "O238": 1.634, "Si111": 2.421, "Si120": 2.438}, "bond_angles_degrees": [102.6, 102.8, 105.8, 113.6, 114.5, 116.0], "iao_charge": 1.03, "iao_charge_in_the_clean_stack": 1.03}, {"atom": "Si120", "bonds_angstrom": {"O256": 1.694, "Si109": 2.358, "Si107": 2.374, "Si5": 2.438}, "bond_angles_degrees": [92.4, 106.6, 107.1, 109.7, 112.1, 128.1], "iao_charge": 0.48, "iao_charge_in_the_clean_stack": 0.48}], "distances_across_the_defect_angstrom": {"Si5–Si120": 2.44}, "largest_move_of_a_host_atom_angstrom": {"within 5 Å": 0.01, "beyond": 0.0}, "included_correction_for_periodic_images_eV": 0.0}], "passivated_in_HSE06": [{"charge": "0", "net_spin_moment_mu_B": 0, "atoms": [{"atom": "N258", "bonds_angstrom": {"H259": 1.015, "Si120": 1.699, "Si5": 1.702}, "bond_angles_degrees": [110.7, 111.8, 137.5], "iao_charge": -1.06}, {"atom": "H259", "bonds_angstrom": {"N258": 1.015}, "iao_charge": 0.32}, {"atom": "Si5", "bonds_angstrom": {"O226": 1.622, "O238": 1.624, "N258": 1.702, "Si111": 2.39}, "bond_angles_degrees": [100.1, 102.8, 103.6, 112.1, 113.9, 123.1], "iao_charge": 1.38, "iao_charge_in_the_clean_stack": 1.03}, {"atom": "Si120", "bonds_angstrom": {"O256": 1.664, "N258": 1.699, "Si109": 2.349, "Si107": 2.367}, "bond_angles_degrees": [101.2, 103.4, 109.5, 113.9, 114.0, 114.2], "iao_charge": 0.98, "iao_charge_in_the_clean_stack": 0.48}], "distances_across_the_defect_angstrom": {"Si5–Si120": 3.17}, "new_bonds_angstrom": {"Si5–N258": 1.7, "Si120–N258": 1.7, "N258–H259": 1.02}, "broken_bonds_angstrom": {"Si5–Si120": 3.17}, "largest_move_of_a_host_atom_angstrom": {"within 5 Å": 0.57, "beyond": 0.19}, "included_correction_for_periodic_images_eV": 0.0, "near_atoms_angstrom": {"N258": [-0.03, -0.02, 0.04], "H259": [-0.58, -0.19, 0.88], "Si5": [1.61, 0.2, 0.43], "Si120": [-1.01, 0.01, -1.35], "O226": [1.47, 0.88, 1.89], "O256": [-2.51, -0.41, -0.78], "O238": [2.36, -1.21, 0.74], "O215": [-1.2, 0.93, 2.52], "Si153": [0.26, 1.65, 2.63], "Si109": [0.02, -1.64, -2.67], "Si107": [-1.13, 2.14, -2.39], "Si111": [3.15, 1.31, -1.02], "O211": [0.07, 3.1, 1.96], "Si119": [0.77, -3.36, -1.24], "Si128": [2.69, -2.6, -0.09], "Si133": [-2.78, 1.42, 2.37], "O183": [-1.1, -3.68, 1.58], "Si115": [-4.0, -0.88, -1.37], "O234": [-3.79, 0.12, 2.49], "Si102": [3.72, -0.3, -2.66], "Si98": [-1.74, -2.25, -4.03], "Si96": [-2.9, 1.56, -3.88], "Si127": [5.22, 1.18, 0.24]}}], "hydrogen's_vibrations_in_r²SCAN": {"charge": "0", "stretches_with_only_that_bond's_atoms_moving_per_cm": [{"bond": "N258–H259", "length_angstrom": 1.017, "with_H": {"harmonic": 3468, "anharmonic_fundamental": 3312}, "with_D": {"harmonic": 2534, "anharmonic_fundamental": 2451}}]}, "higher_forms_with_the_passivant": {"charge 0": {"r²SCAN": [{"eV_higher": 0.17, "net_spin_moment_mu_B": 0, "new_bonds_angstrom": {"Si5–N258": 1.71, "Si120–N258": 1.7, "N258–H259": 1.02}, "broken_bonds_angstrom": {"Si5–Si120": 3.19}}]}}, "charges_tried_and_not_held_with_the_passivant": {"r²SCAN": {"−1": "an electron lay in the stack's own empty states, wholly or in part", "−2": "an electron lay in the stack's own empty states, wholly or in part"}}, "run_times": ["r²SCAN relaxation in our DFT code, 23 runs (257 to 259 atoms): 52 to 332 s each on 16 vCPUs (AMD EPYC).", "search of the defect's forms with the learned potential PET-MAD, 4 runs (257 to 259 atoms): 235 to 766 s each on 16 vCPUs (AMD EPYC, Intel Xeon).", "r²SCAN single point with a search for lower states in our DFT code, 5 runs (257 to 259 atoms): 100 to 185 s each on 16 vCPUs (AMD EPYC).", "r²SCAN rough single points on the proposed forms in our DFT code, 8 runs (257 to 259 atoms): 37 to 117 s each on 16 vCPUs (AMD EPYC).", "relaxations with a learned potential, and not DFT, 8 runs (257 to 259 atoms): 6 to 14 s each on one shared H100.", "HSE06 relaxation in our DFT code, 2 runs (257 atoms): 20 to 22 s each on one H200.", "HSE06 single point with a search for lower states in our DFT code, 2 runs (257 atoms): 31 to 37 s each on one H200.", "HSE06 relaxation in our DFT code, 3 runs (257 to 259 atoms): 220 to 652 s each on 16 vCPUs (AMD EPYC).", "HSE06 single point with a search for lower states in our DFT code, 3 runs (257 to 259 atoms): 447 to 534 s each on 32 vCPUs (AMD EPYC).", "HISS single point with a search for lower states in our DFT code, 3 runs (257 atoms): 46 to 57 s each on one H200.", "HISS single point with a search for lower states in our DFT code (257 atoms): 55 s on one H100.", "TASK single point with a search for lower states in our DFT code, 4 runs (257 atoms): 110 to 154 s each on 16 vCPUs (AMD EPYC).", "HISS single point with a search for lower states in our DFT code (259 atoms): 522 s on 32 vCPUs (AMD EPYC).", "r²SCAN displacements of hydrogen in our DFT code (259 atoms): 177 s on 16 vCPUs (AMD EPYC)."]}